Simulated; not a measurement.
{"formula": "ThPoO", "space_group": "P4/nmm", "property": "spin–orbit splittings at the band edges", "method": {"name": "r²SCAN with spin–orbit coupling", "program": "dft", "known_error": "In our tests on 11 semiconductors with no atom heavier than tellurium, r²SCAN's split-off energies were typically 5% under the measured ones (in Carrier and Wei, arXiv:cond-mat/0403409), while its gaps are usually too narrow, and its spin splittings have had only one test against measurement (Sakano et al., arXiv:1205.3005)."}, "notes": ["The bands, and so the gap, were made self-consistent with spin–orbit coupling, with no atom moved.", "The crystal has an inversion, which with time reversal keeps every level twofold, so no band's spins are split.", "The remaining notes are on the crystal's structure and ground state.", "Nearly all the compounds of Po from which the hull is built are copies of like elements' compounds, so a missing competing phase is likelier than usual.", "The ground state's two gaps alone don't show whether spin–orbit coupling has inverted the bands.", "Without spin–orbit coupling, the gap in r²SCAN+rVV10 of a compound of Pb, Bi or Po can be far wider than the real one, as it is in PbTe and Bi₂Te₃.", "With spin–orbit coupling a gap in r²SCAN+rVV10 is usually too narrow, unless the bands are inverted, so it needn't be nearer the real one than the gap without."], "caution": "Some of these results are doubtful; see the notes after them.", "structure": {"origin_choice": 2, "cell": {"a": 4.067, "c": 9.033}, "sites": [["Th", "2c", 0.25, 0.25, 0.143], ["Po", "2c", 0.25, 0.25, 0.6647], ["O", "2a", 0.75, 0.25, 0]], "relaxed_in": "r²SCAN+rVV10", "starting_structure": "a guess, made by putting other elements into another crystal's structure, with its cell estimated from like compounds, by learned potentials and a fit to DFT's volumes"}, "values": {"r²SCAN_gap_without_the_coupling_eV": 0.85, "r²SCAN_gap_with_the_coupling_eV": 0.2, "valence_top_at": "Γ", "conduction_bottom_at": "Γ", "valence_spin_splitting_meV": 0, "valence_spin_splitting_coefficient_α_eV_Å": 0, "conduction_spin_splitting_meV": 0, "conduction_spin_splitting_coefficient_α_eV_Å": 0}, "ground_state": {"method": "r²SCAN+rVV10", "program": "dft", "energy_above_hull_meV_per_atom": 0, "magnetic_order": "none"}, "notes_on_the_results": {"notes": ["In so narrow a gap the coupling may have inverted the bands, which this calculation doesn't check.", "Without the coupling, neither edge is a threefold level that lies clear of the other bands, so no split-off energy is given."]}, "run_times": {"this_property": ["r²SCAN single point, 2 runs (6 atoms): 6 s (64 k-points) and 17 s (256 k-points) on 4 vCPUs (Intel Xeon).", "r²SCAN single point with band energies, 2 runs (6 atoms, 144 k-points): 13 s (bands at 12 k-points) and 27 s (bands at 102 k-points) on 4 vCPUs (Intel Xeon).", "r²SCAN+SOC single point with band energies (6 atoms, 100 k-points, with a search for the band edges over many further k-points): 29 s on 16 vCPUs (AMD EPYC).", "Together these used 12 vCPU-minutes."]}}